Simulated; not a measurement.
{"formula": "C8H7CoN3OS2", "space_group": "P-1", "property": "band gap and magnetic moments under pressure", "method": {"name": "r²SCAN+rVV10, from cells of slightly less and more volume with the shape and atoms relaxed, at 0 K", "program": "dft", "known_error": "In our tests of r²SCAN on nine mostly stiff crystals without moments, the gap's dE/d ln V was on average 1.0 eV from the measured one and its dE/dP 7 meV per GPa, though a soft crystal's error per GPa can be many times that, and those tests say nothing of a magnet's slopes."}, "notes": ["Its molecules, chains or layers are only weakly bound to one another, so the modulus, and any slope per GPa, is rough.", "The remaining notes are on the crystal's structure and ground state.", "Without a U, the gap in r²SCAN+rVV10 of a compound with moments on an open d shell can be several times too narrow.", "r²SCAN+rVV10 can choose the wrong magnetic order, or give one to a crystal that really has none."], "caution": "Some of these results are doubtful; see the notes after them.", "structure": {"cell": {"a": 7.673, "b": 8.238, "c": 10.302, "alpha": 61.61, "beta": 64.96, "gamma": 75.07}, "sites": [["Co", "2i", 0.1196, 0.1543, -0.0094], ["C", "2i", 0.0838, 0.7541, 0.3604], ["C", "2i", 0.1672, 0.5761, 0.8356], ["C", "2i", 0.1754, 0.6203, 0.4597], ["C", "2i", 0.2369, 0.6233, 0.1765], ["C", "2i", 0.2997, 0.4812, 0.4194], ["C", "2i", 0.3305, 0.4881, 0.2734], ["C", "2i", 0.3907, 0.3275, 0.5292], ["C", "2i", 0.4783, 0.0424, 0.1359], ["O", "2i", 0.0189, 0.8825, 0.1305], ["N", "2i", 0.1136, 0.7515, 0.2225], ["N", "2i", 0.1514, 0.4245, 0.8619], ["N", "2i", 0.3707, 0.0389, 0.8914], ["H", "2i", 0.0153, 0.1355, 0.6155], ["H", "2i", 0.1451, 0.6232, 0.5712], ["H", "2i", 0.253, 0.6361, 0.0626], ["H", "2i", 0.3826, 0.3581, 0.6235], ["H", "2i", 0.3171, 0.2007, 0.5855], ["H", "2i", 0.4264, 0.3852, 0.2346], ["H", "2i", 0.4595, 0.7051, 0.5338], ["S", "2i", 0.1914, 0.7855, 0.8008], ["S", "2i", 0.2683, 0.1562, 0.1726]], "relaxed_in": "r²SCAN+rVV10", "starting_structure": "a measured one from the Crystallography Open Database"}, "values": {"gap_slope_with_pressure_meV_per_GPa": -13.4, "gap_slope_with_log_volume_eV": 0.18, "least_direct_gap_slope_with_log_volume_eV": 0.18, "log_moment_slope_with_log_volume": -0.03, "hydrostatic_bulk_modulus_GPa": 13.6}, "ground_state": {"method": "r²SCAN+rVV10", "program": "dft", "energy_above_hull_meV_per_atom": 324, "band_gap_eV": 1.45, "magnetic_order": "antiferromagnetic"}, "notes_on_the_results": {"notes": ["With 2% less and more volume (steps of 0.02 in ln V), and the shape and atoms relaxed, in the same magnetic order, the pressure changes by +0.29 and −0.25 GPa, which is a bulk modulus of 13.6 GPa. Each 1% of volume changes a by 0.34%, b by 0.14% and c by 0.23%, and the angles too.", "The r²SCAN+rVV10 gap changes by −3 meV when squeezed and by +4 meV when stretched, so dE/d ln V is 0.18 eV and dE/dP is −13.4 meV per GPa.", "The gap stays direct, so the least direct gap has nearly the same slope.", "The integral of the spin density's size, which is 0.14 μB per atom, changes by +0.06% when squeezed and by −0.07% when stretched, so d ln m/d ln V is −0.03.", "A slope of under 1 eV in the volume is within the method's error, so even its sign is unsure.", "The remaining notes are on the crystal's structure and ground state.", "The crystal's relaxation moved far from the starting structure.", "Its volume ends 7% smaller and its cell's c ends 7% longer than in the measured structure from which it began. The calculation leaves out thermal and zero-point expansion."]}, "run_times": {"this_property": ["r²SCAN+rVV10 relaxation in a fixed cell, 11 runs (88 atoms, 48 k-points, spin-polarised): from 1.7 min (1 step) to 6.8 min (9 steps) on 16 vCPUs, summing to 54 min.", "r²SCAN+rVV10 single point with band energies, 3 runs (88 atoms, 48 k-points, bands at 53 k-points, spin-polarised): 2.2 to 2.9 min each on 16 vCPUs (AMD EPYC), summing to 7.5 min.", "Together these used 16 vCPU-hours."]}}